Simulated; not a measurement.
{"formula": "Ba3Sc2Cr2As2O5", "space_group": "I4/mmm", "property": "surface energy and work function", "of": {"face": "(1 0 1)", "terminations": ["As, with Cr at 0.21 Å beneath it as cut", "ScO, with O at 0.30 Å beneath it as cut"]}, "method": {"name": "r²SCAN on a slab", "program": "dft", "known_error": "In our r²SCAN tests on four faces of Fe and Ni, work functions were 0.25 to 1.0 eV too low, and Fe's mean surface energy matched measurement; other magnets' are untested."}, "notes": ["Those differ slightly, which adds to the error of any difference between the runs, and can by itself fail a check.", "The slab was started in the crystal's magnetic order, and no other was tried at the face.", "The surface stress is rough: in our test on one face of a metal, it went from 0.8 to 1.9 N/m with the mesh and the thickness.", "The moments are sizes, for each element's outermost atoms, however deep those lie. Each is within a sphere whose radius is about 0.4 of its atom's shortest bond, so a change in that bond at the face changes the value by that alone.", "The slab's two sides differ, so its energy and stress are their means, and any pair of numbers is in the order of the terminations.", "The slab is bare and stoichiometric. A learned potential (PET-OMat) chose its cut and starting positions, from which r²SCAN relaxed it, with its middle held. A reconstruction may have been missed, and no other thickness was tried.", "The remaining notes are on the crystal's structure and ground state.", "Without a U, r²SCAN can turn an insulating oxide or halide with moments into a metal.", "r²SCAN can give a metal moments that are too large, or that the real one lacks, and can choose the wrong order."], "values": {"mean_surface_energy_J_per_m2": 0.97, "work_function_eV": [2.79, 3.37], "mean_tensile_surface_stress_averaged_over_directions_N_per_m": 1.0, "outer_atoms_move_out_from_slab_middle_A": [{"As": -0.02}, {"Sc": -0.13, "O": 0.03}], "moment_within_spheres_of_topmost_atoms_μB": [{"Cr": 3.09}, {"Cr": 3.09}], "their_moment_within_spheres_in_the_crystal_μB": [{"Cr": 3.19}, {"Cr": 3.19}]}, "structure": {"cell": {"a": 4.157, "c": 29.087}, "sites": [["Ba", "2a", 0, 0, 0], ["Ba", "4e", 0, 0, 0.1365], ["Sc", "4e", 0, 0, 0.4319], ["Cr", "4d", 0, 0.5, 0.25], ["As", "4e", 0, 0, 0.3014], ["O", "2b", 0, 0, 0.5], ["O", "8g", 0, 0.5, 0.0777]], "relaxed_in": "r²SCAN", "starting_structure": "a calculated one from the Open Quantum Materials Database", "slab": {"atoms": 42, "thickness_A": 12.3, "surface_cell": {"a": 4.16, "b": 14.84, "gamma": 98.1}}}, "ground_state": {"method": "r²SCAN", "program": "dft", "energy_above_hull_meV_per_atom": 0, "magnetic_order": "antiferromagnetic"}, "notes_on_the_results": {"notes": ["The cut breaks 9.8 Ba–O (2.69 to 3.07 Å), 6.6 Ba–As (3.45 Å), 3.3 Cr–As (2.56 Å), 3.3 Cr–Cr (2.94 Å) and 3.3 Sc–O (2.10 Å) bonds per nm², for the two new faces together."]}, "run_times": {"this_property": ["The learned potential PET-OMat, first guess at the structure, which DFT may not use (14 atoms): 7 s on 4 vCPUs (Intel Xeon).", "The learned potential PET-OMat, screening and relaxations of candidate slabs, 5 runs: from 71 s (at most 96 atoms, 1 face) to 2.4 min (at most 96 atoms, 12 faces) on 16 vCPUs, summing to 7.9 min.", "r²SCAN relaxation in a fixed cell, 4 runs (spin-polarised, cell with vacuum): from 43 s (14 atoms, 81 k-points, 6 steps) to 17 min (84 atoms, 15 k-points, 10 steps) on 16 vCPUs (AMD EPYC), summing to 27 min.", "r²SCAN single point, 9 runs (spin-polarised): from 57 s (14 atoms, 169 k-points, cell with vacuum) to 12 min (84 atoms, 28 k-points, cell with vacuum) on 16 vCPUs (AMD EPYC), summing to 43 min.", "r²SCAN relaxation in a fixed cell (28 atoms, 49 k-points, spin-polarised, cell with vacuum, 6 steps): 17 min on 16 vCPUs (AMD EPYC).", "r²SCAN single point (28 atoms, 100 k-points, spin-polarised, cell with vacuum): 10 min on 16 vCPUs (AMD EPYC).", "Together these used 28 vCPU-hours.", "These runs were for 5 cuts of its faces together."]}}